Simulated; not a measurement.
{"formula": "NaGaBr2", "space_group": "P4/mmm", "property": "effective masses", "method": {"name": "r²SCAN+rVV10 without spin–orbit coupling or phonons, as the bare bands' conductivity masses, averaged over each edge's carriers at 300 K", "program": "The DFT code and BoltzTraP2 26.3.1", "known_error": "In our tests against HSE06 with spin–orbit coupling, r²SCAN's mean masses were 8% off for the electrons of 12 semiconductors and 13% off for the holes of nine, which were mostly too light."}, "notes": ["A carrier's mass is the harmonic mean over directions.", "The distance to the next band is the least at one k-point, among the states within 0.1 eV of the edge.", "The remaining notes are on the crystal's structure and ground state.", "The gap of a halide in r²SCAN+rVV10 is typically 25 to 35% too narrow, by our tests."], "values": {"electron_mass_mₑ": 0.29, "electron_masses_by_direction_mₑ": {"in the ab plane": 0.22, "along c": 0.89}, "electron_density_of_states_mass_mₑ": 0.53, "effective_density_of_conduction_states_at_300_K_per_cm3": 9.8e+18, "conduction_bottom_at": "R", "distance_to_the_next_conduction_band_eV": 0.38, "hole_mass_mₑ": 0.24, "hole_density_of_states_mass_mₑ": 0.37, "effective_density_of_valence_states_at_300_K_per_cm3": 5.7e+18, "valence_top_at": "R", "distance_to_the_next_valence_band_eV": "over 3"}, "structure": {"cell": {"a": 4.292, "c": 6.077}, "sites": [["Na", "1a", 0, 0, 0], ["Ga", "1d", 0.5, 0.5, 0.5], ["Br", "1b", 0, 0, 0.5], ["Br", "1c", 0.5, 0.5, 0]], "relaxed_in": "r²SCAN+rVV10", "starting_structure": "a calculated one from the Alexandria database"}, "ground_state": {"method": "r²SCAN+rVV10", "program": "dft", "energy_above_hull_meV_per_atom": 119, "magnetic_order": "none"}, "notes_on_the_results": {"notes": ["Holes, whose edge lies at R: 0.24 mₑ in all directions. Their density-of-states mass, with all bands and valleys, is 0.37 mₑ. At the edge's own wavevector, the next band lies 3.15 eV lower. Among the states within 0.1 eV of the edge, that vertical distance falls to about 3.05 eV."]}, "run_times": {"this_property": ["r²SCAN+rVV10 single point with band energies, 6 runs (4 atoms, 96 k-points): from 5 s (bands at 110 k-points) to 15 s (bands at 320 k-points) on 4 vCPUs, summing to 54 s.", "BoltzTraP2, band interpolation and Boltzmann transport (4 atoms, 3 bands, 410 irreducible k-points): 15 s on 4 vCPUs (AMD EPYC).", "Together these used 4.6 vCPU-minutes."]}}